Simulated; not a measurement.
{"formula": "RbNaPbCl6", "space_group": "P312", "property": "electric field gradients and quadrupole couplings", "method": {"name": "r²SCAN+rVV10", "program": "dft", "known_error": "In our tests on 74 crystals, 83 quadrupole couplings of various elements lay typically 10% from the measured ones, and within 25% four times in five, though small ones can be far off."}, "notes": ["The gradients are for atoms at rest. Vzz is the tensor's principal value of largest size. A coupling is the size of eQVzz/h, for the isotope's tabulated quadrupole moment Q (Stone, IAEA, INDC(NDS)-0833, 2021).", "Spin–orbit coupling is left out, which can move the gradients at and beside Pb. In our tests it moved some heavy elements' by next to nothing, and Bi's in Bi₂Se₃ by over half.", "We haven't compared a gradient at Pb with measurement, so the known error doesn't cover it.", "The remaining notes are on the crystal's structure and ground state.", "The gap of a halide in r²SCAN+rVV10 is typically 25 to 35% too narrow, by our tests."], "values": {"sites": {"Rb": {"Vzz_1e21_V_per_m2": -1.4, "asymmetry": 0.0, "isotope": "87Rb", "quadrupole_coupling_size_MHz": 4.53, "highest_NQR_line_MHz": 2.27}, "Na": {"Vzz_1e21_V_per_m2": 0.23, "asymmetry": 0.0, "isotope": "23Na", "quadrupole_coupling_size_MHz": 0.588, "highest_NQR_line_MHz": 0.294}, "Pb": {"Vzz_1e21_V_per_m2": -0.92, "asymmetry": 0.0}, "Cl": {"Vzz_1e21_V_per_m2": 19.0, "asymmetry": 0.12, "Vzz_axis": "towards a neighbouring Pb", "isotope": "35Cl", "quadrupole_coupling_size_MHz": 37.5, "highest_NQR_line_MHz": 18.8}}}, "structure": {"cell": {"a": 6.946, "c": 6.886}, "sites": [["Rb", "1a", 0, 0, 0], ["Na", "1d", "1/3", "2/3", 0.5], ["Pb", "1f", "2/3", "1/3", 0.5], ["Cl", "6l", 0.3819, 0.0235, 0.7153]], "relaxed_in": "r²SCAN+rVV10", "starting_structure": "a calculated one from the Alexandria database"}, "ground_state": {"method": "r²SCAN+rVV10", "program": "dft", "energy_above_hull_meV_per_atom": 54, "magnetic_order": "none"}, "notes_on_the_results": {"notes": ["Among the atoms of Cl, Vzz lies along 6 different directions.", "By Löwdin's projections, Cl's p orbital along the axis of Vzz holds 1.61 electrons, and the two across it 1.95 each on average. These counts move charge from anions to cations, so they compare only between sites with like neighbours, and to about 0.03 electron. In our tests such counts followed large changes of a gradient, but not always those of about 10%."]}, "run_times": {"this_property": ["r²SCAN+rVV10 single point with electric field gradients (9 atoms, 150 k-points): 12 s on 4 vCPUs (Intel Xeon).", "r²SCAN+rVV10 single point (9 atoms, 150 k-points): 24 s on 4 vCPUs (Intel Xeon).", "Together these used 2.4 vCPU-minutes."]}}